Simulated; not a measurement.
{"formula": "C12H12ClCuN5O6", "space_group": "P-1", "property": "refractive index and optical absorption", "method": {"name": "r²SCAN+rVV10 by independent particles, moved to HSE06's gap, without excitons, local fields, phonons or spin–orbit coupling", "program": "dft", "known_error": "We have no test on magnets, and in our tests on 54 other crystals with direct gaps over 1.2 eV, it missed the refractive index measured below the gap by 3% on average."}, "notes": ["In a magnet one shift for all transitions is crude, and those within an ion's own shell, which colour many such crystals, are missing. Local fields, which are strong in a molecule or a molecular ion, would lower the index most along its bonds, and can halve the birefringence, though they hardly changed a carbonate's.", "The onsets share the error of HSE06's gap. In our tests on nine magnetic oxides of copper, HSE06's gap was always wider than the measured one, by 1.4 eV on average.", "Coordinates of k are in the reciprocal axes of the conventional cell.", "The remaining notes are on the crystal's structure and ground state.", "Without a U, the gap in r²SCAN+rVV10 of a compound with moments on an open d shell can be several times too narrow.", "r²SCAN+rVV10 can choose the wrong magnetic order, or give one to a crystal that really has none."], "caution": "Some of these results are doubtful; see the notes after them.", "structure": {"cell": {"a": 9.117, "b": 9.819, "c": 9.941, "alpha": 110.06, "beta": 109.04, "gamma": 105.08}, "sites": [["Cu", "2i", 0.2053, 0.2143, 0.1215], ["C", "2i", 0.0097, 0.4476, 0.8197], ["C", "2i", 0.0271, 0.4198, 0.1467], ["C", "2i", 0.1007, 0.7438, 0.9567], ["C", "2i", 0.1241, 0.7023, 0.2866], ["C", "2i", 0.2205, 0.7568, 0.6791], ["C", "2i", 0.2389, 0.6166, 0.6601], ["C", "2i", 0.2885, 0.714, 0.3569], ["C", "2i", 0.3128, 0.9651, 0.0979], ["C", "2i", 0.3149, 0.5754, 0.3174], ["C", "2i", 0.3656, 0.8993, 0.7589], ["C", "2i", 0.4023, 0.6225, 0.7195], ["C", "2i", 0.4754, 0.1046, 0.1874], ["O", "2i", 0.0319, 0.038, 0.3217], ["O", "2i", 0.1431, 0.2446, 0.5872], ["O", "2i", 0.2248, 0.2606, 0.9238], ["O", "2i", 0.2764, 0.2734, 0.4244], ["O", "2i", 0.2954, 0.09, 0.5271], ["O", "2i", 0.5025, 0.6755, 0.131], ["N", "2i", 0.0407, 0.8555, 0.9691], ["N", "2i", 0.1745, 0.9951, 0.058], ["N", "2i", 0.1885, 0.4311, 0.2132], ["N", "2i", 0.2725, 0.8074, 0.037], ["N", "2i", 0.4574, 0.2427, 0.2096], ["H", "2i", 0.1, 0.8084, 0.3159], ["H", "2i", 0.1396, 0.4606, 0.8764], ["H", "2i", 0.0954, 0.7574, 0.634], ["H", "2i", 0.1448, 0.1706, 0.819], ["H", "2i", 0.1307, 0.5027, 0.6024], ["H", "2i", 0.3335, 0.2957, 0.9179], ["H", "2i", 0.3963, 0.8283, 0.4416], ["H", "2i", 0.3565, 0.0118, 0.7792], ["H", "2i", 0.4414, 0.5811, 0.3735], ["H", "2i", 0.4206, 0.516, 0.7115], ["H", "2i", 0.416, 0.7121, 0.088], ["H", "2i", 0.4385, 0.2518, 0.7543], ["Cl", "2i", 0.1859, 0.1613, 0.4652]], "relaxed_in": "r²SCAN+rVV10", "starting_structure": "a measured one from the Crystallography Open Database"}, "values": {"refractive_index_at_long_wavelengths": 1.76, "electronic_permittivity": 3.1, "refractive_index_at_589_nm": 1.8, "refractive_index_at_589_nm_by_polarisation": {"at 4° from c": 1.51, "at 37° from a": 1.85, "at 57° from b": 2.01}, "birefringence_at_long_wavelengths": 0.436, "birefringence_at_589_nm": 0.491, "abbe_number": 25, "onset_of_direct_absorption_at_1_per_μm_eV": 3.78, "onset_above_band_gap_eV": 0.02, "onset_of_direct_absorption_at_10_per_μm_eV": 3.78, "direct_absorption_at_589_nm_per_μm": 0, "efficiency_of_an_ideal_solar_cell_0.5_μm_thick_by_direct_absorption_percent": 0.2}, "ground_state": {"method": "r²SCAN+rVV10", "program": "dft", "energy_above_hull_meV_per_atom": 429, "magnetic_order": "antiferromagnetic"}, "notes_on_the_results": {"notes": ["Every transition is moved up by 1.86 eV, which makes the least direct gap 3.78 eV, as in HSE06. The band gap in HSE06 is 3.76 eV, and without phonons nothing is absorbed between the two.", "The transition across r²SCAN+rVV10's least direct gap, at a point near k = (0.17, 0.21, −0.37), is weak: its Kane energy 2|p|²/m is 0.04 eV, as a mean over polarisations. The first transition at that point whose mean Kane energy is 1 eV or more lies 1.46 eV higher. But absorption is strong just above that gap, so the transition across the least direct gap doesn't describe the edge.", "Some polarisation reaches 1 per μm at 3.78 eV, but from 4.25 to 4.62 eV none does, and only at 4.67 eV do they all. The first polarisation lies at 54° from b and the last at 44° from a, 75° apart. In between, the strongest absorption falls back to 0.00 per μm, at 3.96 eV.", "Up to 11 eV, the mean ε₂, smoothed by 0.1 eV, has peaks of 4.1 at 5.2 eV, 3.8 at 6.3 eV, 2.0 at 7.8 eV and 2.0 at 10.6 eV.", "A weaker band lies below the main absorption, and the onset at 1 per μm may be either's."]}, "run_times": {"this_property": ["HSE06 single point with band energies (74 atoms, 12 k-points, bands at 9 k-points, spin-polarised): 3.6 min on 32 vCPUs (Intel Xeon).", "r²SCAN+rVV10 single point with independent-particle optics (74 atoms, 4×4×4 k-mesh, 323 bands, k·p interpolation between the k-points, spin-polarised): 6.4 min on 16 vCPUs (Intel Xeon).", "r²SCAN+rVV10 single point with independent-particle optics (74 atoms, 4×4×4 k-mesh, 1 k-point for the optics, 95 empty bands, spin-polarised): 37 min on 16 vCPUs (Intel Xeon).", "Together these used 14 vCPU-hours."]}}